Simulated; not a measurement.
{"material": "Pm-3n V₃Sb(110) on P6₃/mmc Os(10-11)", "family": "joints between two conductors", "design": {"substrate": "Os", "film": "V3Sb", "fit": 1}, "method": "One abrupt interface between two stoichiometric slabs in vacuum, at 0 K, with the film strained to the substrate. Indices are on the axes of each space group's standard setting. Each crystal was relaxed beforehand in r²SCAN+rVV10 in VASP. The learned potential PET-MAD ranked its faces and endings, and with D3 chose the arrangement, and but for magnetic metals and some other magnets set the film's thinning and inner displacements and each slab's far face, which DFT holds as they are. r²SCAN+rVV10 in our DFT code (PAW, 480 eV, dipole correction) relaxed up to 6 Å on each side of the interface, and the same atoms of each slab alone, for up to three pairs of endings. The values are those of the pair with the highest work of separation less the cost of its two cuts, which is the potential's less what the bare slabs gain in DFT.", "check_against_measurements": {"summary": "The works were compared with published values for 30 pairs. The 6 pairs of solid elements, whose values rest on estimated surface energies, were 0.27 J/m² off (root mean square), but the 24 of a metal on a carbide, nitride or boride, mostly measured as liquid drops and then raised by 28% (the median by which the solid metals' calculated surface energies exceed their liquids' measured surface tensions), were 1.3 J/m² too high on average, and their differences hardly beat predicting none (1.15 against 1.26 J/m²). The work functions of 41 faces, nearly all of elements, were 0.31 eV off, and 0.11 eV too low on average. Works between other compounds, and the distance, are unchecked. About a fifth of the library was added after this comparison: most of its magnets, ordered alloys and semimetals, every crystal of over 24 atoms, and those with Pr, Nd or a noble gas.", "properties": {"work of separation": {"bar": "missed, with an error in a change of 1.18 J/m², against a bar of 0.45 and 1.44 for predicting no change", "least_change_taken_as_resolved": "1.45 J/m²"}, "contact potential": {"bar": "missed, with an error in a change of 0.41 eV, against a bar of 0.30 and 0.82 for predicting no change", "least_change_taken_as_resolved": "0.45 eV"}}}, "warnings": ["Nothing tests how far the two crystals would react in time, or whether this interface could be grown. Other faces, endings or oxygen contents can give very different values."], "caution": "Some of these results are doubtful; see the notes after them.", "substrate": {"formula": "Os", "space_group": "P6_3/mmc", "lattice_lengths_A": [2.728, 2.728, 4.315], "face": "(10-11)", "cells_in_the_ending": 1, "outer_planes_before_relaxing": "Os, Os at 0.3 Å, Os at 2.1 Å, Os at 2.4 Å", "bare_work_function_eV": 5.39}, "film": {"formula": "V3Sb", "space_group": "Pm-3n", "lattice_lengths_A": [4.899, 4.899, 4.899], "face": "(110)", "cells_in_the_ending": 1, "outer_planes_before_relaxing": "V₂, V₂ at 0.9 Å, V₂ at 1.7 Å, Sb₂ at 2.6 Å", "on_the_relaxed_bare_face": "each element's outermost atom lies at a depth of 0.0 Å for V and 2.5 Å for Sb", "note": "The lattice lengths are the unstrained crystal's, and the bare levels the strained film's.", "bare_work_function_eV": 3.83}, "fit": "2 cells of V₃Sb(110) on 5 of Os(10-11), with [1-1-1] along [4-51-3], in 67.1 Å² and 124 atoms; the film is strained by +0.4% and −1.5% in the plane and +0.7% along its normal", "values": {"work_of_separation_J_per_m2": 6.61, "shortest_distance_across_A": 2.32, "contact_potential_eV": -1.56}, "standard_errors": {}, "definitions": {"work_of_separation_J_per_m2": "The energy to part the interface into two relaxed slabs, with the film still strained.", "shortest_distance_across_A": "The shortest distance between an atom of the substrate and one of the film.", "contact_potential_eV": "The film's work function less the substrate's, on the bare faces that join."}, "search": ["the learned potential PET-MAD, with D3's dispersion, relaxed 30 placings of 3 pairs of endings, and has a work of separation of 7.02 J/m² for this one", "Os ends, before relaxing and in one cell of its face, in Os, Os at 0.3 Å, Os at 2.1 Å, Os at 2.4 Å", "V₃Sb ends, before relaxing and in one cell of its face, in V₂, V₂ at 0.9 Å, V₂ at 1.7 Å, Sb₂ at 2.6 Å"], "other_endings": [], "bonding": "shortest distance across 2.32 Å (V–Os, the film's atom first); contacts within 1.17 times their covalent radii and 0.7 Å of both atoms' shortest: V–Os 55.1 per nm² at 2.32–3.13 Å", "structure": {"cell_A": [[-6.821, -4.919, 0.0], [6.821, -4.919, 0.0], [0.0, 0.0, 38.4]], "symbols": "Os Os Os Os Os Os Os Os Os Os Os Os Os Os Os Os Os Os Os Os Os Os Os Os Os Os Os Os Os Os Os Os Os Os Os Os Os Os Os Os Os Os Os Os Os Os Os Os Os Os Os Os Os Os Os Os Os Os Os Os Sb Sb V V V V V V Sb Sb V V V V V V Sb Sb V V V V V V Sb Sb V V V V V V Sb Sb V V V V V V Sb Sb V V V V V V Sb Sb V V V V V V Sb Sb V V V V V V", "substrate_atoms": 60, "positions_from_the_learned_potential_A": [[2.73, -5.08, 6.72], [-2.72, -2.39, 7.01], [-4.09, -3.98, 8.7], [2.73, -6.25, 9.01], [-2.73, -2.83, 10.78], [4.09, -5.1, 11.13], [2.73, -6.62, 12.85], [-2.72, -3.97, 13.19], [4.09, -5.48, 14.93], [2.72, -7.76, 15.25], [-2.77, -4.36, 16.88], [4.15, -6.68, 17.33], [5.46, -5.08, 6.72], [0.0, -2.39, 7.01], [-1.36, -3.98, 8.7], [-1.36, -1.33, 9.01], [-0.0, -2.83, 10.78], [0.0, -0.18, 11.13], [-1.36, -1.7, 12.84], [-0.01, -3.98, 13.18], [-0.0, -0.55, 14.97], [-1.35, -2.82, 15.25], [0.06, -4.38, 16.96], [-0.02, -1.75, 17.44], [-5.46, -5.08, 6.72], [2.73, -2.39, 7.01], [1.37, -3.98, 8.7], [1.37, -1.33, 9.01], [2.73, -2.83, 10.78], [-4.09, -5.1, 11.13], [1.35, -1.7, 12.84], [2.73, -3.96, 13.2], [-4.1, -5.51, 14.88], [1.33, -2.84, 15.23], [2.72, -4.38, 16.95], [-4.14, -6.74, 17.23], [0.0, -5.08, 6.72], [1.37, -7.31, 7.01], [0.0, -8.9, 8.7], [0.0, -6.25, 9.01], [1.36, -7.74, 10.78], [1.37, -5.1, 11.13], [-0.01, -6.64, 12.85], [-5.47, -3.97, 13.2], [1.36, -5.5, 14.87], [-0.02, -7.77, 15.34], [-5.45, -4.41, 17.07], [1.37, -6.64, 17.27], [-2.73, -5.08, 6.72], [-1.36, -7.31, 7.01], [4.09, -3.98, 8.7], [-2.73, -6.25, 9.01], [-1.36, -7.74, 10.78], [-1.36, -5.1, 11.13], [-2.72, -6.63, 12.86], [5.46, -3.99, 13.2], [-1.35, -5.49, 14.93], [-2.68, -7.77, 15.32], [5.47, -4.36, 17.2], [-1.37, -6.56, 17.45], [-0.59, -1.6, 31.68], [2.86, -4.06, 31.68], [0.22, -4.06, 30.76], [2.05, -6.52, 30.76], [4.54, -5.29, 29.87], [-2.28, -7.75, 29.87], [1.95, -4.06, 29.09], [0.31, -6.52, 29.1], [2.84, -6.52, 28.17], [-0.57, -8.98, 28.17], [3.69, -4.06, 27.32], [-1.42, -1.6, 27.32], [1.13, -5.29, 26.45], [1.13, -2.83, 26.45], [5.42, -4.06, 25.59], [3.68, -6.52, 25.59], [-0.57, -1.6, 24.71], [2.84, -4.06, 24.71], [0.31, -4.07, 23.86], [1.98, -6.52, 23.88], [4.52, -5.31, 23.04], [-2.3, -7.72, 23.05], [2.15, -4.13, 22.02], [0.22, -6.54, 22.13], [2.81, -6.59, 21.35], [-0.79, -8.96, 21.24], [4.06, -3.15, 19.24], [-1.45, -1.53, 19.93], [0.75, -5.49, 19.44], [1.32, -2.96, 19.31], [0.0, -8.01, 18.94], [3.13, -5.2, 19.2], [-0.59, -6.52, 31.68], [-3.96, -4.06, 31.68], [0.22, -8.98, 30.76], [2.05, -1.6, 30.76], [-2.28, -5.29, 29.87], [-2.28, -2.83, 29.87], [-4.87, -4.06, 29.09], [0.31, -1.6, 29.1], [-3.98, -6.52, 28.17], [-0.57, -4.06, 28.17], [-3.14, -4.06, 27.32], [-1.42, -6.52, 27.32], [-5.69, -5.29, 26.45], [1.13, -7.75, 26.45], [-1.41, -4.06, 25.59], [-3.14, -6.52, 25.59], [-0.57, -6.52, 24.71], [-3.98, -4.06, 24.71], [0.26, -8.98, 23.81], [1.98, -1.59, 23.85], [-2.24, -5.27, 23.01], [-2.24, -2.84, 23.03], [-4.95, -4.1, 22.1], [0.22, -1.5, 22.09], [-4.01, -6.58, 21.31], [-0.39, -3.95, 21.31], [-2.94, -4.07, 20.8], [-1.43, -6.3, 20.4], [-5.88, -5.39, 19.51], [2.72, -7.85, 18.98], [-1.34, -3.8, 18.83], [-3.44, -5.45, 19.03]], "relaxed_positions_A": [[2.73, -5.08, 6.72], [-2.72, -2.39, 7.01], [-4.09, -3.98, 8.7], [2.73, -6.25, 9.01], [-2.73, -2.83, 10.78], [4.09, -5.1, 11.13], [2.74, -6.6, 12.85], [-2.72, -3.96, 13.19], [4.1, -5.46, 14.94], [2.72, -7.72, 15.26], [-2.76, -4.33, 16.88], [4.15, -6.65, 17.34], [5.46, -5.08, 6.72], [0.0, -2.39, 7.01], [-1.36, -3.98, 8.7], [-1.36, -1.33, 9.01], [-0.0, -2.83, 10.78], [0.0, -0.18, 11.13], [-1.36, -1.7, 12.84], [-0.01, -3.96, 13.18], [-0.0, -0.53, 14.96], [-1.35, -2.8, 15.24], [0.07, -4.33, 16.96], [-0.01, -1.72, 17.42], [-5.46, -5.08, 6.72], [2.73, -2.39, 7.01], [1.37, -3.98, 8.7], [1.37, -1.33, 9.01], [2.73, -2.83, 10.78], [-4.09, -5.1, 11.13], [1.36, -1.69, 12.84], [2.74, -3.95, 13.19], [-4.1, -5.47, 14.88], [1.34, -2.81, 15.24], [2.73, -4.33, 17.01], [-4.15, -6.66, 17.22], [0.0, -5.08, 6.72], [1.37, -7.31, 7.01], [0.0, -8.9, 8.7], [0.0, -6.25, 9.01], [1.36, -7.74, 10.78], [1.37, -5.1, 11.13], [-0.0, -6.62, 12.85], [-5.46, -3.96, 13.2], [1.36, -5.46, 14.88], [-0.02, -7.74, 15.34], [-5.45, -4.34, 17.06], [1.4, -6.59, 17.26], [-2.73, -5.08, 6.72], [-1.36, -7.31, 7.01], [4.09, -3.98, 8.7], [-2.73, -6.25, 9.01], [-1.36, -7.74, 10.78], [-1.36, -5.1, 11.13], [-2.72, -6.61, 12.86], [5.46, -3.97, 13.2], [-1.35, -5.46, 14.92], [-2.69, -7.74, 15.32], [5.48, -4.32, 17.21], [-1.36, -6.52, 17.46], [-0.64, -1.61, 31.75], [2.8, -4.07, 31.75], [0.17, -4.06, 30.83], [2.0, -6.53, 30.83], [4.49, -5.29, 29.94], [-2.33, -7.76, 29.94], [1.9, -4.06, 29.16], [0.26, -6.52, 29.17], [2.79, -6.52, 28.24], [-0.62, -8.98, 28.24], [3.63, -4.06, 27.39], [-1.47, -1.6, 27.38], [1.08, -5.29, 26.52], [1.08, -2.83, 26.52], [5.36, -4.06, 25.66], [3.63, -6.52, 25.66], [-0.62, -1.6, 24.78], [2.79, -4.07, 24.78], [0.27, -4.07, 23.91], [1.93, -6.53, 23.92], [4.46, -5.31, 23.1], [-2.32, -7.74, 23.12], [2.1, -4.15, 22.12], [0.13, -6.57, 22.18], [2.75, -6.61, 21.4], [-0.97, -9.0, 21.19], [3.97, -2.96, 19.06], [-1.43, -1.68, 19.96], [0.84, -5.47, 19.43], [1.24, -2.96, 19.3], [0.08, -7.86, 19.07], [3.34, -5.25, 19.23], [-0.64, -6.52, 31.75], [-4.02, -4.07, 31.75], [0.17, -8.98, 30.83], [2.0, -1.61, 30.83], [-2.33, -5.29, 29.94], [-2.33, -2.84, 29.94], [-4.92, -4.06, 29.16], [0.26, -1.6, 29.17], [-4.03, -6.52, 28.24], [-0.62, -4.06, 28.24], [-3.19, -4.06, 27.39], [-1.47, -6.52, 27.38], [-5.74, -5.29, 26.52], [1.08, -7.75, 26.52], [-1.46, -4.06, 25.66], [-3.19, -6.52, 25.66], [-0.62, -6.52, 24.78], [-4.03, -4.07, 24.78], [0.21, -8.99, 23.85], [1.93, -1.6, 23.89], [-2.29, -5.29, 23.06], [-2.28, -2.86, 23.08], [-5.04, -4.11, 22.1], [0.15, -1.5, 22.13], [-4.08, -6.61, 21.33], [-0.4, -3.98, 21.35], [-2.97, -4.07, 20.85], [-1.49, -6.33, 20.47], [-6.01, -5.34, 19.48], [2.73, -7.81, 19.02], [-1.37, -3.94, 18.86], [-3.55, -5.37, 19.07]], "largest_force_eV_per_A": 0.069}, "notes_on_the_results": {"warnings": ["The joined cell has rearranged, moving an atom of V in V₃Sb by 1.9 Å, and another search could end elsewhere."]}, "run_times": ["structure search with the learned potential PET-MAD and D3 (124 atoms): 367 s on 16 vCPUs (Intel Xeon).", "r²SCAN+rVV10 relaxation of a slab in our DFT code, 3 runs (60 to 124 atoms): 63 to 380 s each on 16 vCPUs (AMD EPYC).", "r²SCAN+rVV10 single point of a slab in our DFT code, 3 runs (60 to 124 atoms): 30 to 359 s each on 16 vCPUs (AMD EPYC, Intel Xeon)."]}